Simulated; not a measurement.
{"formula": "Sc3PdN", "space_group": "Pm-3m", "property": "Bader charges", "method": {"name": "r²SCAN, with Bader's analysis of the density", "program": "our DFT code", "known_error": "In our tests on over 100 crystals, our DFT code's and VASP's mean charges of an element differed by 0.01 e in the median, and by about 0.3 e at most, in perchlorates, where our DFT code's match a calculation with all the electrons."}, "notes": ["A Bader charge is not an oxidation state: in a salt it's usually smaller, and in an alloy it also counts how the atoms share the space.", "Our own script averages the atoms' charges, and gives any maximum of the density on a bond between two like atoms of a non-metal or metalloid to those atoms.", "Electrons between the atoms, as in an electride, count as an atom's unless the density has a maximum there."], "caution": "The crystal's structure or ground state is in some doubt; see the notes after the results.", "values": {"mean_charges_e": {"Sc": 1.55, "Pd": -2.64, "N": -2.02}, "mean_basin_volumes_Å3": {"Sc": 11.5, "Pd": 35.4, "N": 13.9}}, "structure": {"cell": {"a": 4.373}, "sites": [["Sc", "3c", 0, 0.5, 0.5], ["Pd", "1a", 0, 0, 0], ["N", "1b", 0.5, 0.5, 0.5]], "relaxed_in": "r²SCAN", "starting_structure": "a calculated one from the Alexandria database"}, "ground_state": {"method": "r²SCAN", "program": "our DFT code", "energy_above_hull_meV_per_atom": 86, "magnetic_order": "ferromagnetic"}, "notes_on_the_results": {"notes": ["The remaining notes are on the crystal's structure and ground state.", "DFT often gives a metal weak moments that the real one lacks, so this one's may not be real."]}, "run_times": {"this_property": ["Our DFT code, r²SCAN single point with Bader charges (5 atoms, 11×11×11 k-mesh, spin-polarised): 25 s on 4 vCPUs (Intel Xeon)."]}}